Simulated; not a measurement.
{"formula": "Ba3Sr3Sb2N2", "space_group": "P6_3/mmc", "property": "point defect", "of": {"defect": "Ba vacancy"}, "method": {"name": "HSE06 supercell at one k-point, with the atoms held where r²SCAN+rVV10 left them after a search in PBEsol, and corrected for its size", "program": "VASP 6.6.1, with our DFT code for the band gap and the permittivities, and pydefect 0.10.1 for the correction"}, "notes": ["Charges from +2 to −2 were calculated, in a supercell of 60 atoms whose images lie 12.6 Å apart. There, at one mean-value k-point, away from Γ, VASP relaxed 27 defect structures with PBEsol, and then, with r²SCAN+rVV10, the best at each charge that the defect held. A relaxation stops, often at its first step in the second functional, once it is predicted to gain under 4 meV more in the first or 8 meV in the second, and that gain is counted. One that runs out of steps may have up to 50 meV left. The size correction (after Kumagai and Oba) uses a static permittivity of 28 to 36 by axis.", "At a charge of 0 or above, the vacancy's holes can bond the anions around it in many ways. So further starting structures brought those anions together, or moved one towards the empty site. The most promising new structures, if any, were also relaxed in r²SCAN+rVV10, and count where it finds them clearly lower. A still lower one isn't ruled out.", "Only the nearest neighbours are listed, so longer bonds may be left out.", "The remaining notes are on the crystal's structure and ground state.", "Without spin–orbit coupling, a narrow gap in r²SCAN+rVV10 of a compound of Sb, Te, Hg or Tl can be too wide as well as too narrow."], "caution": "Some of these results are doubtful; see the notes after them.", "structure": {"cell": {"a": 7.428, "c": 12.553}, "sites": [["Ba", "6h", 0.8277, 0.6554, 0.25], ["Sr", "6g", 0.5, 0, 0], ["Sb", "2a", 0, 0, 0], ["Sb", "2c", "1/3", "2/3", 0.25], ["N", "4f", "1/3", "2/3", 0.6147]], "relaxed_in": "r²SCAN+rVV10", "starting_structure": "a calculated one from the Materials Project"}, "values": {"host_band_gap_eV": 1.34, "stable_charges": [1, -2], "transition_levels": [{"charges": "+1/-2", "above_valence_band_eV": 0.37, "below_conduction_band_eV": 0.97}]}, "ground_state": {"method": "r²SCAN+rVV10", "program": "our DFT code", "energy_above_hull_meV_per_atom": 12, "magnetic_order": "none"}, "notes_on_the_results": {"notes": ["VASP then ran HSE06 on five of the defect's structures and on the perfect cell, with the atoms held. Those are the states that were stable in r²SCAN or might become so, and the hybrid hasn't tested any other charge. The valence-band top is the perfect cell's highest level, moved by r²SCAN's step from its k-point to the true top, and the gap of 1.3 eV is HSE06's by our DFT code. These values leave out spin–orbit coupling, which narrows the ground state's gap by 0.06 eV.", "As the Fermi level rises through the gap, the defect's charge goes from +1 to −2. (+1/−2) lies 0.37 eV above the valence-band top and 0.97 eV below the conduction-band bottom. It takes more than one electron at once (negative U), and there the charge 0 lies 0.49 eV higher and −1 lies 0.25 eV higher.", "Counting from the valence-band top, the study from r²SCAN+rVV10's energies, in the same gap, has (+1/−2) unsettled at 0.26 eV. Not all of that study's levels are settled.", "At a charge of −2, its 2 nearest N (at first 2.68 Å away) move about 0.15 Å outwards. At a charge of +1, with one unpaired electron and 80% of the atoms' spin on two N, one N atom nearby moves 3.0 Å, and then has 1 N at 1.30 Å.", "At a charge of 0, HSE06 leaves a force of 1.3 eV/Å, net of any in the perfect cell, on an atom of a localised state that misses being stable by 0.49 eV, so that state might gain up to some tenths of an eV by relaxing."], "on_the_method": {"known_error": "This sort of defect wasn't checked systematically, but donors' levels deeper than 0.1 eV were 0.3 eV from measured ones on average, and anion vacancies' 0.5 eV."}}, "run_times": {"this_property": ["Our DFT code, r²SCAN single point, 2 runs (20 atoms): 14 s (18 k-points) and 14 s (75 k-points) on 4 vCPUs (Intel Xeon 6975P-C).", "Our DFT code, r²SCAN single point with band energies, 2 runs (20 atoms, 75 k-points): 14 s (bands at 3 k-points) and 87 s (bands at 48 k-points) on 4 vCPUs (Intel Xeon).", "Our DFT code, HSE06 single point with band energies (20 atoms, 48 k-points, bands at 2 k-points): 4.2 min on 32 vCPUs (Intel Xeon).", "Our DFT code, r²SCAN single point with band energies (20 atoms, 48 k-points, bands at 4 k-points): 29 s on 4 vCPUs (Intel Xeon).", "Our DFT code, r²SCAN DFPT Γ-point phonons, permittivity and Born charges with their ground state (20 atoms, 75 k-points, further k-points of its own for the field's response): 6.2 min on 16 vCPUs (Intel Xeon).", "pydefect, finite-size charge corrections, 31 runs: 2 to 4 s each on 4 vCPUs, summing to 84 s.", "Its runs, timed or not, include those on the perfect crystal, and the semilocal search for the defect's structures."]}}